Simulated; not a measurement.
{"formula": "TaMnB2", "space_group": "Pnma", "property": "plasma frequency and Fermi velocity", "method": {"name": "r²SCAN", "program": "The DFT code and BoltzTraP2 26.3.1", "known_error": "In our tests on 28 metals, its plasma frequencies missed the measured ones by 13% in the median and were mostly too high, most of all in the magnets Fe and FeSn, at 1.7 and 2.6 times the measured."}, "notes": ["BoltzTraP2 interpolated the bands from 2573 irreducible k-points. The sums over the Fermi surface are at 300 K, without spin–orbit coupling. The plasma frequency is Drude's, unscreened. All electrons are taken to have one mean free path λ, which isn't calculated. Correlations that make electrons heavier are left out.", "These are the figures of the magnetic order that is given, and can change much with that order.", "The remaining notes are on the crystal's structure and ground state.", "r²SCAN can give a metal moments that are too large, or that the real one lacks, and can choose the wrong order."], "structure": {"cell": {"a": 6.149, "b": 3.063, "c": 8.288}, "sites": [["Ta", "4c", 0.1362, 0.25, 0.1311], ["Mn", "4c", 0.4899, 0.25, 0.8919], ["B", "4c", 0.1616, 0.25, 0.8282], ["B", "4c", 0.2447, 0.25, 0.4224]], "relaxed_in": "r²SCAN", "starting_structure": "a calculated one from the Alexandria database"}, "values": {"plasma_frequency_eV": 2.3, "rms_fermi_velocity_1e5_m_per_s": 2.38, "resistivity_times_mean_free_path_1e-16_ohm_m2": 23.9, "lowest_plasma_frequency_eV": 1.89, "highest_plasma_frequency_eV": 2.51, "resistivity_times_mean_free_path_along_best_axis_1e-16_ohm_m2": 20.2, "resistivity_times_mean_free_path_along_worst_axis_1e-16_ohm_m2": 33.1}, "ground_state": {"method": "r²SCAN", "program": "dft", "energy_above_hull_meV_per_atom": 101, "magnetic_order": "antiferromagnetic"}, "notes_on_the_results": {"notes": ["The plasma frequency is 2.51 eV along b, 2.44 along c and 1.89 along a, with a root mean square of 2.30. On their own k-mesh, these sums have 0.35 states per eV and atom at the Fermi level.", "The resistivity times λ is 20.2 × 10⁻¹⁶ Ω m² along b, 21.8 along c and 33.1 along a, with a harmonic mean of 23.9."]}, "run_times": {"this_property": ["r²SCAN single point with band energies, 11 runs (16 atoms, 560 k-points, spin-polarised): from 28 s (bands at 126 k-points) to 45 s (bands at 643 k-points) on 16 vCPUs (AMD EPYC), summing to 6.7 min.", "BoltzTraP2, band interpolation and Boltzmann transport, 4 runs (16 atoms, 12 bands): from 5 s (126 irreducible k-points) to 39 s (2,573 irreducible k-points) on 4 vCPUs (AMD EPYC), summing to 57 s.", "Together these used 1.9 vCPU-hours."]}}